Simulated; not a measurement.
{"what": "The passage of one Y atom through monolayer 1T-TiS₂ with one S vacancy in the upper face.", "series": ["Metals through monolayer 1T-TiS₂ with one S vacancy in the upper face (the metal changes)", "Y through openings in monolayer 1T-TiS₂ (the opening changes)", "Y through sheets with one chalcogen vacancy in the upper face (the sheet changes)"], "method": "Plane-wave PAW DFT in our DFT code, with a smooth cutoff about 360 eV, Gaussian smearing of 0.05 eV, a dipole correction and a search for lower electronic states at each minimum and top. Structures, and every value that names no other method, are from r²SCAN+rVV10 on a shifted 2×2 k-mesh, at its own lattice constant. The values of HSE06+rVV10, rev-vdW-DF2, RPBE are single points at those structures, and not their own minima or saddles. HSE06's rVV10 has our DFT code's own fitted damping. RPBE has no dispersion. Each value under energies includes the change that r²SCAN+rVV10 gave on a shifted 4×4 k-mesh. The periodic cell is neutral, with one guest, and the sheet free-standing, with no substrate, metal film or field. Energies are static, with no zero-point or thermal terms, and with collinear spin and no spin–orbit coupling.", "search": "The learned potential PET-MAD-S 1.6 proposed the structures: it dropped the atom on up to ten spots of each face (or of one, where they're alike) and put it at 16 random places in the sheet, all within 2.6 Å of the defect's middle, and relaxed 14 ways through, of which 2 had their minima relaxed in DFT. The minima and tops given here were then relaxed in r²SCAN+rVV10, with every atom free and the cell fixed, the tops by a climbing elastic band. The atom was also dropped into the widest channel in r²SCAN+rVV10 itself. The path is the lowest over all those hops, which may be joined through copies by symmetry. Hops that looked far lower than the highest weren't climbed. No path was tried on which the atom stays behind in place of one of the sheet's, so a lower route may exist.", "lab_check": "The barriers are unchecked, as we found no measured one for a metal's passage through a known opening. Against related measurements, mostly on supported sheets or bulk crystals, r²SCAN+rVV10 missed two of our marks. Taking a top under the free atom's energy plus 0.3 eV as passable, it gave 4 of 5 reported outcomes (3 of them inferred with DFT's help), but not the only one that was blocked, Au at bilayer silica. For K on graphene it gave a binding 46% (0.46 eV) stronger, and a height just over 7% lower, than those on graphite, against marks of 25% and 7%. It met our marks on 6 bond lengths in graphene's holes (1.2% off on average; 4 are EXAFS fits of N-doped carbon powders) and on adatoms' sites and magnetism (5 of 6 right, but not Co's site).", "known_errors": "The search can miss a lower path or minimum. A second one, with other random starts and twice the effort, moved 5 of 58 random cases' barriers by over 0.1 eV: one down by 0.4 eV (53%), and four up by 8 to 14%. Another learned potential led DFT to a barrier over 0.1 eV lower in 2 of 27 (by 4 to 5%), and to such a deeper minimum in 1 of 28 (by 7% of its binding). Cells about twice as large moved 10 barriers by 0.05 eV on average (1.5% of their mean, but 45% of the smallest), and their binding energies by up to 7%, though the cases that depend most on the k-mesh weren't among them. In 4 cases VASP, on the same structures, differed by up to 0.02 eV in the barrier (at most 8%) and up to 0.13 eV in the binding energy (29% of that one).", "definitions": "A minimum counts if the guest has pulled none of the sheet's atoms from its place and lies within 3.4 Å of the defect's axis, or else only where no other was found. A landing is the lowest such one that an atom dropped from that side relaxed into, which can lie within the sheet, or at which the proposed paths stopped at over 1.9 Å from the middle on that side, if the way from there has the same top. A barrier is the path's top over that landing, so it leaves out the energy to get away again afterwards. The binding energy is the free atom's and the empty sheet's, less that of the deepest minimum that counts, which needn't lie on the path. A height is over the sheet's middle plane, as that lies about the atom. The solid metal is hcp Y.", "empty_sheet": {"cell": "Ti16S31", "unstrained_lattice_constant_A": 3.411, "faces_are_alike": false, "widest_straight_channel_radius_to_the_nuclei_A": 1.9, "cell_moment_muB": {"r²SCAN+rVV10": 1.98, "HSE06+rVV10": 2.0, "rev-vdW-DF2": 1.12, "RPBE": 1.4}, "work_function_of_the_upper_face_eV": 5.68, "about": "This is the lowest form that was found from starts near the plain cut. One whose atoms have hopped to other sites could be lower.", "largest_move_as_the_opening_relaxed_A": 0.4}, "free_atom_moment_muB": {"r²SCAN+rVV10": 1.0, "HSE06+rVV10": 1.0, "rev-vdW-DF2": 1.0, "RPBE": 1.0}, "energies": {"barrier_from_above_eV": {"r²SCAN+rVV10": 1.68, "HSE06+rVV10": 1.48, "rev-vdW-DF2": 1.66, "RPBE": 1.73}, "barrier_from_below_eV": {"r²SCAN+rVV10": 1.9, "HSE06+rVV10": 1.85, "rev-vdW-DF2": 1.82, "RPBE": 1.86}, "binding_energy_eV": {"r²SCAN+rVV10": 6.09, "HSE06+rVV10": 6.09, "rev-vdW-DF2": 5.91, "RPBE": 5.33}, "top_over_the_free_atom_eV": {"r²SCAN+rVV10": -4.19, "HSE06+rVV10": -4.24, "rev-vdW-DF2": -4.09, "RPBE": -3.47}, "deepest_minimum_over_the_solid_metal_eV": {"r²SCAN+rVV10": -1.76}, "top_over_the_solid_metal_eV": {"r²SCAN+rVV10": 0.14}, "deepest_minimum_over_an_adatom_on_the_perfect_sheet_eV": {"r²SCAN+rVV10": 0.46, "HSE06+rVV10": 0.09, "rev-vdW-DF2": 0.5, "RPBE": 0.47}, "top_over_an_adatom_on_the_perfect_sheet_eV": {"r²SCAN+rVV10": 2.36, "HSE06+rVV10": 1.94, "rev-vdW-DF2": 2.32, "RPBE": 2.34}}, "agreement": {"barrier_from_above": "The 4 functionals span 0.25 eV (15% of r²SCAN+rVV10's value), and agree on the sign.", "binding_energy": "The 4 functionals span 0.76 eV (12% of r²SCAN+rVV10's value), and agree on the sign.", "top_over_the_free_atom": "The 4 functionals span 0.77 eV (18% of r²SCAN+rVV10's value), and agree on the sign."}, "rates": {"about": "log₁₀ of the passages a second of an atom at the upper landing, by Arrhenius's law with an assumed, and not calculated, attempt frequency of 10¹³ per second. It leaves out getting away on the far side, and the atom's leaving by easier ways.", "at_100_C": {"r²SCAN+rVV10": -9.7, "HSE06+rVV10": -7.0, "rev-vdW-DF2": -9.4, "RPBE": -10.4, "spread_in_decades": 3.4}, "at_400_C": {"r²SCAN+rVV10": 0.4, "HSE06+rVV10": 1.9, "rev-vdW-DF2": 0.6, "RPBE": 0.0, "spread_in_decades": 1.9}}, "landing_from_above": {"height_A": 1.73, "nearest_neighbours_A": {"S": [2.46, 2.61, 2.71, 2.75], "Ti": [3.35, 3.41, 3.42]}, "guest_hirshfeld_moment_muB": 0.07, "guest_bader_charge_e": 1.9, "sheet_bonds_opened": ["S–Ti from 2.36 to 4.16 Å"], "largest_move_of_a_sheet_atom_A": 1.08, "cell_moment_muB": {"r²SCAN+rVV10": 4.92, "HSE06+rVV10": 5.0, "rev-vdW-DF2": 3.62, "RPBE": 4.05}, "work_function_of_the_upper_face_eV": 4.85}, "landing_from_below": {"height_A": -2.73, "nearest_neighbours_A": {"S": [2.46, 2.46, 2.46], "Ti": [3.54, 3.54, 3.54]}, "guest_hirshfeld_moment_muB": 0.03, "guest_bader_charge_e": 1.88, "largest_move_of_a_sheet_atom_A": 0.25, "cell_moment_muB": {"r²SCAN+rVV10": 4.99, "HSE06+rVV10": 1.0, "rev-vdW-DF2": 3.39, "RPBE": 4.08}, "about_the_moments": "On so coarse a k-mesh a hybrid can give a sheet with little or no gap a false moment.", "work_function_of_the_upper_face_eV": 5.56}, "top_of_the_path": {"height_A": -1.83, "nearest_neighbours_A": {"S": [2.49, 2.49, 2.64, 2.77], "Ti": [3.58, 3.59]}, "guest_hirshfeld_moment_muB": 0.04, "guest_bader_charge_e": 2.01, "sheet_bonds_opened": ["S–Ti from 2.40 to 4.77 Å", "S–Ti from 2.40 to 4.82 Å", "S–Ti from 2.42 to 2.95 Å"], "sheet_bonds_made": ["S–Ti from 4.01 to 2.25 Å"], "largest_move_of_a_sheet_atom_A": 1.96, "cell_moment_muB": {"r²SCAN+rVV10": 4.98, "HSE06+rVV10": 5.0, "rev-vdW-DF2": 2.42, "RPBE": 2.71}, "work_function_of_the_upper_face_eV": 5.4, "energy_of_bending_the_sheet_alone_eV": 4.74}, "path": {"about": "From above to below, in r²SCAN+rVV10, without the finer mesh. Energies count from the landing from above, and the images' include the smearing's entropy.", "steps": [{"minimum_eV": 0.0, "height_A": 1.73, "nearest_neighbours_A": {"S": [2.46, 2.61, 2.71, 2.75], "Ti": [3.35, 3.41, 3.42]}}, {"hop": "climbed", "top_eV": 1.52, "images_height_A": [1.73, 1.8, 1.6, 1.31, 1.25, 1.16, 0.64, 0.39, 0.23], "images_eV": [0.0, 0.31, 0.58, 1.28, 1.4, 1.53, 1.09, 0.85, 0.74], "images_cell_moment_muB": [4.9, 4.8, 2.8, 5.0, 5.0, 5.0, 5.0, 5.0, 5.0]}, {"minimum_eV": 0.74, "height_A": 0.23, "nearest_neighbours_A": {"S": [2.59, 2.59, 2.69, 2.85, 2.85], "Ti": [3.02, 3.33, 3.34, 3.65, 3.65]}}, {"hop": "climbed", "top_eV": 1.69, "images_height_A": [0.23, -0.53, -1.83, -2.47, -2.68, -2.75, -2.75, -2.72, -2.73], "images_eV": [0.74, 1.02, 1.69, 1.48, 1.41, 1.35, 0.74, 0.0, -0.2], "images_cell_moment_muB": [5.0, 5.0, 5.0, 4.9, 4.8, 4.8, 5.0, 5.0, 5.0]}, {"minimum_eV": -0.22, "height_A": -2.73, "nearest_neighbours_A": {"S": [2.46, 2.46, 2.46], "Ti": [3.54, 3.54, 3.54]}}], "crosses_this_far_from_the_axis_A": 1.3, "higher_paths_tops_eV": [1.81]}, "structures": {"about": "Cartesian positions in Å, from r²SCAN+rVV10, of the guest and of 24 of the sheet's atoms about its way.", "cell": [[13.645, 0.0, 0.0], [-6.822, 11.817, 0.0], [0.0, 0.0, 17.0]], "empty": ["Ti -1.99 1.11 -0.25", "S -1.68 -0.97 -1.39", "S -1.72 2.87 1.35", "S -3.55 2.06 -1.51", "Ti 1.76 -4.97 0.07", "Ti -0.02 -2.27 -0.25", "S 1.62 -2.92 1.35", "S 0.01 -4.10 -1.51", "Ti 2.00 1.15 -0.21", "S 3.35 0.04 1.37", "S 1.65 -0.95 -1.35", "Ti 0.01 3.92 -0.02", "S 1.71 2.89 1.37", "S 0.00 1.90 -1.35", "Ti 3.41 -1.94 -0.01", "S 3.41 -3.95 -1.38", "S 5.14 -0.98 -1.38", "S 3.56 2.05 -1.51", "S -3.34 0.03 1.36", "S -5.14 -0.99 -1.39", "Ti -1.76 -4.99 0.05", "Ti -3.42 -1.97 0.00", "S -1.64 -2.91 1.36", "S -3.42 -3.96 -1.38"], "landing_from_above": ["Y 1.42 -0.06 1.84", "Ti -2.03 1.14 -0.51", "S -1.67 -1.01 -1.56", "S -1.70 2.76 1.21", "S -3.68 2.10 -1.60", "Ti 1.71 -4.94 0.18", "Ti -0.17 -2.25 -0.25", "S 1.53 -2.75 1.53", "S 0.02 -4.10 -1.46", "Ti 1.66 1.83 -0.98", "S 3.87 -0.13 1.94", "S 1.56 -0.50 -0.73", "Ti -0.25 4.03 -0.16", "S 1.58 2.60 1.17", "S -0.37 2.17 -1.94", "Ti 3.66 -2.05 0.35", "S 3.36 -3.82 -1.19", "S 5.05 -0.98 -1.19", "S 3.82 2.03 -1.56", "S -3.23 0.00 1.20", "S -5.18 -0.99 -1.46", "Ti -1.75 -5.04 0.05", "Ti -3.46 -2.03 -0.18", "S -1.71 -2.90 1.32", "S -3.41 -4.07 -1.47"], "landing_from_below": ["Y 0.01 0.00 -2.80", "Ti -2.05 1.19 -0.18", "S -1.75 -1.01 -1.41", "S -1.70 2.89 1.35", "S -3.56 2.06 -1.53", "Ti 1.77 -5.02 0.04", "Ti 0.00 -2.37 -0.17", "S 1.66 -2.91 1.34", "S -0.01 -4.12 -1.52", "Ti 2.05 1.18 -0.17", "S 3.35 0.01 1.34", "S 1.76 -1.01 -1.40", "Ti -0.02 4.13 0.06", "S 1.68 2.89 1.35", "S 0.00 2.02 -1.41", "Ti 3.60 -2.08 0.05", "S 3.44 -3.96 -1.40", "S 5.15 -1.00 -1.40", "S 3.56 2.06 -1.52", "S -3.35 0.02 1.34", "S -5.14 -1.00 -1.40", "Ti -1.77 -5.01 0.05", "Ti -3.58 -2.05 0.06", "S -1.66 -2.91 1.35", "S -3.44 -3.95 -1.39"], "top_of_the_path": ["Y 0.01 -1.36 -1.81", "Ti -2.15 1.11 -0.36", "S -2.42 -0.82 -1.84", "S -1.69 2.80 1.25", "S -3.69 2.15 -1.57", "Ti 2.07 -4.99 0.00", "Ti -0.01 -3.54 1.25", "S 2.04 -2.80 1.49", "S -0.01 -3.88 -1.05", "Ti 2.16 1.12 -0.38", "S 3.39 0.06 1.28", "S 2.43 -0.80 -1.87", "Ti 0.00 3.99 0.01", "S 1.69 2.79 1.24", "S 0.00 1.38 -1.37", "Ti 3.68 -1.89 -0.12", "S 3.50 -3.92 -1.47", "S 5.34 -0.88 -1.41", "S 3.70 2.16 -1.58", "S -3.39 0.05 1.30", "S -5.33 -0.88 -1.40", "Ti -2.08 -4.99 0.01", "Ti -3.67 -1.89 -0.09", "S -2.06 -2.83 1.53", "S -3.51 -3.92 -1.46"]}, "run_times": ["relaxation with r²SCAN+rVV10 in our DFT code (3 atoms): 6 s on 8 vCPUs (AMD EPYC).", "starting structures, relaxed by the learned potential PET-MAD-S 1.6 (47 atoms): 35 s on 4 vCPUs (AMD EPYC).", "r²SCAN+rVV10 relaxations in our DFT code, with searches for lower electronic states, 25 runs (47 to 48 atoms): 149 to 773 s each on 16 vCPUs (AMD EPYC, Intel Xeon).", "a search for resting places and paths, by the learned potential PET-MAD-S 1.6 (48 atoms): 812 s on 8 vCPUs (AMD EPYC).", "r²SCAN+rVV10 climbing elastic band in our DFT code, with a search for lower electronic states at its top, 5 runs (48 atoms): 485 to 1,474 s each on 16 vCPUs (AMD EPYC).", "single points in our DFT code, with searches for lower electronic states, by r²SCAN+rVV10, rev-vdW-DF2, RPBE, 5 runs (1 to 48 atoms): 85 to 2,210 s each on 16 vCPUs (AMD EPYC, AMD EPYC 9755, Intel Xeon).", "HSE06+rVV10 single point in our DFT code, started from r²SCAN+rVV10's, with searches for lower electronic states, 4 runs (1 to 48 atoms): 18 to 56 s each on one H100.", "single points in our DFT code, with searches for lower electronic states, by r²SCAN+rVV10 (47 atoms): 288 s on 16 vCPUs (AMD EPYC).", "HSE06+rVV10 single point in our DFT code, started from r²SCAN+rVV10's, with searches for lower electronic states (47 atoms): 37 s on one H200.", "r²SCAN+rVV10 relaxation of the solid metal in our DFT code (2 atoms): 81 s on 8 vCPUs (AMD EPYC 9755)."]}